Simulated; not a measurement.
{"formula": "CsDySiS4", "space_group": "P2_12_12_1", "property": "relaxed structure and formation energy", "method": {"name": "r²SCAN+rVV10", "program": "our DFT code", "known_error": "On compounds with a large volume per atom in our tests, it missed measured formation enthalpies by 0.06 eV per atom and volumes by 1.7% on average. Its competing phases and elements may have used any of our builds. Put on one zero, their energies agreed within 0.13 meV per atom in nine of ten, but about one magnetic run in fifty ended in another state."}, "notes": ["A learned potential took the relaxation's first steps, and DFT finished it. No distortion of lower symmetry was looked for, except any that an order of spins or orbitals brings, so the crystal may be unstable against one.", "The hull is built from a list of measured and predicted phases of these elements, in the same method. Most of those were relaxed by a learned potential and then loosely by DFT, which in a few left the potential's cell as it was.", "A label such as S1 counts that element's sites, in the structure's order.", "Dy is calculated as trivalent, with its 4f electrons held in the core, so their moment and levels are left out. Its PAW file is pslibrary's, regenerated with an added f projector that was set by agreement with VASP.", "Holding 4f in the core leaves false steps in formation energy from one lanthanide to the next. The energy above the hull mostly cancels these steps. A frozen 4f shell overstates the lanthanides' contraction. In our r²SCAN tests against measured cells, insulators' volumes were typically 2% too large with Pr or Nd and 1 to 2% too small with Dy to Tm, against 0.5% too large with Y, La or Lu.", "The gap in r²SCAN+rVV10 is usually too narrow, but the 4f levels that are left out, above all Pr's and Tb's, can really lie inside a wide gap, and make the real one narrower still."], "values": {"formation_energy_eV_per_atom": -1.694, "energy_above_hull_meV_per_atom": 0, "band_gap_eV": 3.26, "gap_is_direct": false, "least_direct_gap_eV": 3.28, "density_g_per_cm3": 4.07, "volume_Å3_per_atom": 26.3, "magnetic_order_without_4f_moments": "none", "dimensions_of_bonding": 3, "is_polar": false, "nearest_neighbours_Å": {"Si–S": 2.1, "Dy–S": 2.76, "Cs–S": 3.41}, "neighbours": {"Cs": "9 S at 3.41 to 4.15 Å and 1 Si at 3.94 Å [1 more S at 4.44 Å]", "Dy": "7 S at 2.76 to 2.95 Å", "Si": "4 S (1 at 2.10, 1 at 2.12 and 2 at 2.13 Å) [SiS₄ tetrahedron, angles 103 to 116°]", "S1": "1 Si at 2.10 Å, 1 Dy at 2.78 Å and 4 Cs (3 at 3.49 to 3.57 and 1 at 4.15 Å)", "S2 and S3": "1 Si at 2.13 Å, 2 Dy at 2.79 to 2.88 Å and 2 Cs at 3.60 to 3.80 Å", "S4": "1 Si at 2.12 Å, 2 Dy at 2.76 and 2.95 Å and 1 Cs at 3.41 Å"}, "shortest_distances_of_other_pairs_Å": {"Dy–Si": 3.32}, "lowest_mixture_of_other_formulas": [{"formula": "Cs2Si2S5", "space_group": "C2/c", "share_of_atoms": 0.643, "formation_energy_eV_per_atom": -1.208, "structure_is_by_analogy": true}, {"formula": "Dy2S3", "space_group": "Pnma", "share_of_atoms": 0.357, "formation_energy_eV_per_atom": -2.443, "structure_is_from": "the Materials Project"}], "energy_above_that_mixture_meV_per_atom": -45}, "measured": ["Measured at an unlisted temperature: a = 6.343 Å, b = 6.667 Å and c = 17.684 Å (Hartenbach and Schleid, Zeitschrift für anorganische und allgemeine Chemie 629, 394, 2003; COD 1535045). The relaxed volume is 1.5% smaller. In the measured cell, the relaxed fractional coordinates put every atom within 0.04 Å of its measured place.", "Measured on CsDySiS4 (orthorhombic): density 4.012 g/cm³ (X-ray density).", "Measured: volume 26.71 Å³/atom (diffraction)."], "structure": {"cell": {"a": 6.3, "b": 6.656, "c": 17.561}, "sites": [["Cs", "4a", -0.0009, 0.0102, 0.0313], ["Dy", "4a", 0.2074, 0.5178, 0.7281], ["Si", "4a", 0.21, 0.0201, 0.3332], ["S", "4a", 0.0556, 0.5155, 0.0949], ["S", "4a", 0.0657, 0.7471, 0.8539], ["S", "4a", 0.1036, 0.2458, 0.8449], ["S", "4a", 0.109, 0.0742, 0.22]], "relaxed_in": "r²SCAN+rVV10", "before_relaxation": {"source": "a measured one from the Crystallography Open Database", "space_group": "P2_12_12_1", "cell": {"a": 6.343, "b": 6.667, "c": 17.684}, "sites": [["Cs", "4a", 0.0039, 0.0078, 0.0319], ["Dy", "4a", 0.2079, 0.5186, 0.7282], ["Si", "4a", 0.2107, 0.0175, 0.3332], ["S", "4a", 0.0536, 0.5126, 0.0955], ["S", "4a", 0.0694, 0.7493, 0.8535], ["S", "4a", 0.103, 0.246, 0.8451], ["S", "4a", 0.1108, 0.0707, 0.2203]]}}, "notes_on_the_results": {"notes": ["Through its 7 S, Dy shares edges with 2 Dy and 3 Si, and corners with 2 Dy and 1 Si. Through its 4 S, Si shares edges with 3 Dy, and a corner with 1 Dy. That count leaves out Cs.", "The formation energy is relative to bcc Cs, hcp Dy (taken without spin, though weak 5d moments would lower that metal by about 20 meV per atom in r²SCAN with 4f frozen), diamond Si and orthorhombic S₈.", "An estimate puts this formula's other structure higher. It rests on a stored DFT result in our DFT code's r²SCAN, shifted by a fit to the scale of our DFT code's r²SCAN+rVV10. Only the shift depends on a structure that a learned potential relaxed. The nearest is in space group Pnma, and is estimated to lie about 10 meV per atom higher.", "The relaxed crystal is itself among the listed phases, one from the Materials Project, and the Materials Project or the COD lists a sample in its space group.", "No moments survive from a start with parallel spins.", "The band gap is indirect, from a point near k = (0.33, 0, 0) to the zone-boundary point k = (0.5, 0, 0.5). At their nearest, the two edges' k-points lie 0.24 Å⁻¹ apart. The least direct gap lies at a point near k = (0.44, 0, 0). Here k is in the reciprocal axes of the conventional cell."]}, "run_times": {"relaxation_and_ground_state": ["The learned potential PET-OMat, first guess at the structure, which DFT may not use (28 atoms): 10 s on 4 vCPUs (AMD EPYC).", "Our DFT code, r²SCAN+rVV10 single point, 2 runs (28 atoms): 22 s (60 k-points) and 23 s (12 k-points, spin-polarised) on 16 vCPUs (AMD EPYC).", "Our DFT code, r²SCAN+rVV10 relaxation (28 atoms, 12 k-points, 6 steps): 23 s on 16 vCPUs (AMD EPYC).", "Our DFT code, r²SCAN+rVV10 single point with band energies, 3 runs (28 atoms, 12 k-points): from 17 s to 27 s (both of those: bands at 14 k-points) on 16 vCPUs (AMD EPYC), summing to 71 s.", "Together these used 38 vCPU-minutes."]}}